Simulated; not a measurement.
{"title": "Diffusion of K through TaSi₂, by Si vacancies", "series": ["Guests in TaSi₂, on the Si site", "K in silicides, on a non-metal's site"], "method": "Plane-wave PAW DFT in our DFT code, in a neutral periodic cell of the ideal crystal, of fixed size, at 0 K, with no zero-point energy or spin–orbit coupling. The learned potential PET-OMat-S 1.0 proposed starting structures, and gives none of the values. r²SCAN relaxed them with quicker settings: a 2×2×2 k-mesh, a smearing of 0.2 eV, coarser grids, larger cores for a host's late metals, and plane waves that fade out around 390 eV. r²SCAN's energies are single points at those structures, on a 5×5×5 mesh (interpolated from a coarser one) with that cutoff at 390 eV and a search for lower electronic and magnetic states, and are extrapolated from a smearing of 0.1 eV to none. PBEsol, RPBE and optB86b-vdW gave single points on the coarse mesh, with spin only where r²SCAN has moments and with those structures stretched to each one's own lattice, and take r²SCAN's correction for the mesh. Tantalum has 13 valence electrons.", "search": "The potential found 22 forms and tried 87 paths between them. r²SCAN then made 18 relaxations, screened the saddles that could matter by single points, and made 10 climbing-image elastic bands, from bent starts. No saddle's vibrations were calculated. The search allows one vacancy, within 5.5 Å of the guest, and at most one host atom on a wrong site, so it leaves out clusters of vacancies. This is diffusion through the perfect lattice, while in a real film grain boundaries are often much faster.", "definitions": "The migration barrier is the highest saddle of the lowest path found on which the guest can travel without end, over the defect's lowest form. The pair has to travel as a whole, so the vacancy must also get round the guest, or leave it and come back. A binding energy is positive where the two attract. The activation energies are the highest saddle over the lone guest on its site, with and without the cost of making the vacancy, and hold at low temperature while few guests are paired. But where a vacancy costs less than the binding energy, most guests on these sites are paired in equilibrium, so the one with equilibrium vacancies counts from the pair, and equals the migration barrier. Clusters aren't allowed for. A guest that prefers another sort of site has to pay that difference too. A removed host atom goes to a reservoir at either of two limits. Each is where the host meets that pure element (body-centred cubic Ta; diamond-cubic Si) or, if that comes first, where the other element's vacancies cost nothing. Each method has its own limits, which are named as in r²SCAN. These are outer bounds, which ignore antisites, the host's other compounds and any that the guest would form. A relaxation volume is by how much the defect would swell the crystal at a fixed shape (which the bulk modulus also assumes), and directions are on the conventional cell's three axes.", "known_errors": "Against measurements, the main method's activation energies with equilibrium vacancies, taken at a pure element's chemical potential or midway between the two and not at these records' narrower limits, were 51% off on average (2.25 eV, and at worst 101% too high, for Mo in MoSi₂) for 10 cases in TiC, ZrC, NbC, NiAl, MoSi₂, TiSi₂, CoSi₂ and TiN, and 9 were too high. That misses our mark for the values. The other functionals erred alike. The cell's size and the search's limits explain a part. The rest, which wasn't tested, is probably that real samples are off stoichiometry, and diffuse by clusters of defects or along boundaries. So diffusion in a real film may be many decades faster. The barrier wasn't checked apart from the other terms. In tests, a final mesh 1.6 times as dense moved 9 barriers by 0.01 eV on average (0.4% of their size, and 0.03 eV at most), and 21 vacancies' formation energies by 0.03 eV on average (1.4% of their size, and 0.13 eV at most). Cells of twice the size moved 14 barriers by 0.09 eV on average (3.0% of their size, and 0.39 eV at most), and 12 vacancies' formation energies by 0.07 eV on average (2.3% of their size, and 0.29 eV at most). VASP in our DFT code's place moved 7 barriers by 0.01 eV on average (0.3% of their size, and 0.02 eV at most), and 4 vacancies' formation energies by 0.01 eV on average (0.3% of their size, and 0.02 eV at most). The search can miss a lower path or form. Of 53 routes that a test searched again, twice as hard and with other potentials, 4 ended with a saddle or a resting form over 0.1 eV lower, and 2 with one that much higher, by up to 23% of the barrier. Binding energies are less sure in proportion. The denser mesh moved 7 of them by 0.03 eV on average (9% of their size, and 0.06 eV at most), and the larger cells moved 10 by 0.04 eV (10%, and 0.14 eV at most).", "host": {"name": "TaSi₂", "structure": "CrSi₂ type", "space_group": "P6_222 (180)", "r²SCAN lattice constants, Å": [4.777, 4.777, 6.556], "r²SCAN bulk modulus, GPa": 196, "supercell": "162 sites, at least 13.11 Å from their images", "formation energy, eV per atom": {"r²SCAN": -0.46, "PBEsol": -0.58, "RPBE": -0.44, "optB86b-vdW": -0.45}, "r²SCAN mean Bader charges, e": {"Ta": 0.94, "Si": -0.47}, "r²SCAN chemical potentials, in eV from the pure elements'": {"Ta-rich": {"Ta": 0.0, "Si": -0.69}, "Si-rich": {"Ta": -1.38, "Si": 0.0}}}, "values": {"migration barrier, eV": {"r²SCAN": 2.64, "PBEsol": 2.6, "RPBE": 2.45, "optB86b-vdW": 2.47}, "vacancy's formation energy, eV": {"against pure Si": {"r²SCAN": 1.99, "PBEsol": 2.31, "RPBE": 1.81, "optB86b-vdW": 1.97}, "Ta-rich": {"r²SCAN": 1.3, "PBEsol": 1.44, "RPBE": 1.15, "optB86b-vdW": 1.29}, "Si-rich": {"r²SCAN": 1.99, "PBEsol": 2.31, "RPBE": 1.81, "optB86b-vdW": 1.97}}, "activation energy with equilibrium vacancies, eV": {"Ta-rich": {"r²SCAN": 2.64, "PBEsol": 2.6, "RPBE": 2.45, "optB86b-vdW": 2.47}, "Si-rich": {"r²SCAN": 2.64, "PBEsol": 2.91, "RPBE": 2.45, "optB86b-vdW": 2.56}}, "binding energy of the lowest pair, eV": {"r²SCAN": 2.17, "PBEsol": 2.0, "RPBE": 1.89, "optB86b-vdW": 1.88}, "activation energy at a fixed concentration of vacancies, eV": {"r²SCAN": 0.46, "PBEsol": 0.6, "RPBE": 0.56, "optB86b-vdW": 0.59}, "r²SCAN binding energy of a pair 4.78 Å apart, partly with the quicker settings, eV": -0.07, "the path's highest hop that moves the guest": {"in which": "an atom of Si moves 3.06 Å and the guest moves 1.02 Å", "its top over the lowest pair, eV": {"r²SCAN": 2.47, "PBEsol": 2.35, "RPBE": 2.25, "optB86b-vdW": 2.24}}, "directions": "That barrier is for travel along [0 0 1] or any equivalent. A vacancy that goes further than 5.5 Å from the guest wasn't tried, and might open more directions at that barrier.", "migration barrier in all three dimensions (an upper bound), eV": {"r²SCAN": 2.85, "PBEsol": 2.71, "RPBE": 2.56, "optB86b-vdW": 2.51}, "agreement": "r²SCAN, PBEsol, RPBE and optB86b-vdW put the migration barrier from 2.45 to 2.64 eV, a spread of 7% of r²SCAN's value."}, "rates": {"about": "Each is log₁₀ of a rate in s⁻¹, as ν exp(−E/kT) with that functional's energy. ν is 6 THz, the frequency in a sine-shaped well of the limiting hop's r²SCAN height, length and mass. That leaves out the entropy and the number of equivalent hops, which can add two or more decades, and an error of 0.1 eV is 0.75 decades at 400 °C.", "one pair's passages over the highest saddle": {"100 °C": {"r²SCAN": -22.8, "PBEsol": -22.4, "RPBE": -20.3, "optB86b-vdW": -20.6}, "400 °C": {"r²SCAN": -7.0, "PBEsol": -6.7, "RPBE": -5.6, "optB86b-vdW": -5.7}, "800 °C": {"r²SCAN": 0.4, "PBEsol": 0.6, "RPBE": 1.3, "optB86b-vdW": 1.2}}}, "the lowest form, in r²SCAN": {"form": "The guest lies off the sites, 1.28 Å from the nearest. Empty sites: Si (1.3 Å from the guest), Si (1.3 Å from the guest).", "guest's nearest atoms' distances, Å": {"Ta": [2.57, 2.57], "Si": [2.78, 2.78, 2.81, 2.81]}, "guest's Bader charge, e": 0.49, "guest's Bader volume, Å³": 13.5, "guest's moment, μB": 0.0, "relaxation volume, Å³": 9.8, "atoms around the guest (x y z from it, Å)": "Ta -1.98 1.08 -1.22; Ta 1.93 -1.18 1.22; Si 1.79 1.81 1.13; Si 0.67 2.45 -1.13; Si -1.86 -1.77 -1.12; Si -0.60 -2.50 1.12; Ta -3.04 -1.07 1.08; Ta 0.60 -3.17 -1.08; Ta -0.59 3.19 1.07; Ta 3.06 1.08 -1.07"}, "the highest saddle, in r²SCAN": {"on a hop in which": "an atom of Si moves 2.56 Å", "that atom's nearest atoms' distances, Å": {"Si": [2.37, 2.42], "Ta": [2.53, 2.53, 2.85, 3.07], "K": [2.86]}, "guest's nearest atoms' distances, Å": {"Si": [2.72, 2.8, 2.86, 2.95, 3.0, 3.06, 3.32], "Ta": [2.73, 2.75, 2.82, 2.95, 3.22]}, "guest's Bader charge, e": 0.46, "guest's Bader volume, Å³": 13.1, "guest's moment, μB": 0.0, "relaxation volume, Å³": 14.8, "atoms around the guest (x y z from it, Å)": "Si 0.26 -1.53 -2.24; Ta 0.31 1.70 -2.12; Ta 0.32 -2.72 0.17; Si -0.98 0.88 2.47; Ta -2.24 1.69 0.28; Si -2.69 -0.57 -0.77; Ta 1.53 -0.54 2.47; Si 2.72 -1.14 0.21; Si 0.36 2.98 0.16; Si -0.90 -1.82 2.30; Ta 2.77 1.63 0.18; Si 2.67 0.17 -1.97"}, "path": {"about": "Energies here are r²SCAN's with the quicker settings, over form A, which is the lowest with the final ones. These hops can be repeated without end, and each round advances the guest by 2.19 Å along [0 0 1] on average.", "forms": {"A": {"energy, eV": 0.0, "form": "The guest lies off the sites, 1.28 Å from the nearest. Empty sites: Si (1.3 Å from the guest), Si (1.3 Å from the guest)."}, "B": {"energy, eV": 2.04, "form": "The guest is on a site of Si, 0.32 Å from its centre. Empty site: Si (2.9 Å from the guest)."}, "C": {"energy, eV": 1.23, "form": "The guest is on a site of Si, 0.36 Å from its centre. Empty site: Si (2.3 Å from the guest)."}}, "hops": [{"from": "A", "to": "B", "in which": "an atom of Si moves 3.06 Å and the guest moves 1.02 Å", "top, eV": 2.45}, {"from": "B", "to": "C", "in which": "an atom of Si moves 2.56 Å", "top, eV": 2.6}, {"from": "C", "to": "B", "in which": "an atom of Si moves 2.56 Å", "top, eV": 2.6}, {"from": "B", "to": "A", "in which": "an atom of Si moves 3.06 Å and the guest moves 1.02 Å", "top, eV": 2.45}]}, "run_times": ["r²SCAN relaxation of the perfect supercell, in our DFT code (162 atoms): 145 s on 16 vCPUs (AMD EPYC).", "r²SCAN single points at the full cutoff, on the fine mesh with a search for lower electronic states, and on the coarse mesh, in our DFT code, 2 runs (161 to 162 atoms): 490 to 557 s each on 32 vCPUs (AMD EPYC).", "single points in PBEsol, RPBE, optB86b-vdW, in our DFT code, 2 runs (161 to 162 atoms): 177 to 196 s each on 8 vCPUs (AMD EPYC).", "relaxations of a reference crystal or molecule in each functional, in our DFT code, 8 runs (1 to 9 atoms): 5 to 43 s each on 8 vCPUs (AMD EPYC).", "a search for forms and paths with the learned potential PET-OMat-S 1.0, which only proposes structures (161 atoms): 747 s on 8 vCPUs (AMD EPYC).", "a stretch of the search for the lowest path, which is many r²SCAN relaxations and elastic bands, in our DFT code (161 atoms): 277 s on one H100.", "r²SCAN single points at the full cutoff, on the fine mesh with a search for lower electronic states, and on the coarse mesh, in our DFT code, 6 runs (161 to 162 atoms): 32 to 37 s each on one H100.", "single points in PBEsol, RPBE, optB86b-vdW, in our DFT code, 2 runs (161 to 162 atoms): 11 to 30 s each on one H100.", "a search for single sites' forms with the learned potential PET-OMat-S 1.0, which only proposes structures, 2 runs (161 to 162 atoms): 51 to 224 s each on 4 vCPUs (Intel Xeon).", "r²SCAN relaxations of one site, in our DFT code, 2 runs (161 to 162 atoms): 124 to 358 s each on 8 vCPUs (AMD EPYC, AMD EPYC 9755)."]}